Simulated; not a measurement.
{"series": "exchange with a surface group, as the reaction changes (crystal: AlN; face: (000-1); cover of the other sites: H; at a surface N atom, with one top atom in four uncovered)", "what_changes": "the reaction", "about": "These values are gathered from the members' own records, and the series may have further members that aren't given here. A pair of members is compared in the methods that have both. The methods disagree on it if two put it in opposite orders, each by more than any stated margin, and it's otherwise too close to tell if one is within that margin. Signs are counted likewise. A percentage is null where the mean size is within the margin. Agreement between methods doesn't show that they're right.", "quantities": [{"quantity": "the barrier from the lowest earlier minimum on the surface to the saddle, in eV", "methods_and_checks": ["Plane-wave PAW DFT on slabs in VASP 6.6.1, with no zero-point terms. A learned potential proposed the structures, r²SCAN+rVV10 converged them, and any other method is a single point on those. This sort of step hasn't been checked against measurements. Where 17 of our saddles' energies from the gas were set against experiments, mostly for small molecules on silicon and metals, r²SCAN+rVV10 was off by 0.38 eV on average (70% of their mean size), and too low in 16. On the same structures the error was 0.30 eV (55%) in rev-vdW-DF2, 0.28 eV (51%) in RPBE. These checks, and any counts of repeated searches, are from calculations in our DFT code, another code. On our DFT code's structures for 81 cases, VASP's barriers and energies differed from that code's by a mean 0.016 eV in r²SCAN+rVV10 (1.4% of their mean size), by 0.009 eV or less in HSE06-D3(BJ) and RPBE (under 1%), and by 0.031 eV in rev-vdW-DF2 (3%). In the 38 quickest of 64 cases that were repeated whole, r²SCAN+rVV10's values differed by a median 0.013 eV (1%). But three of those searches ended with another path or site, and had values up to fourfold, or 1.5 eV, apart. RPBE has no dispersion term, so can put a state that dispersion binds, as it does a large adsorbed molecule, far too high. The methods' agreement is therefore also counted without it."], "members": [{"member": "AlCl₃(g) + H* → AlCl₂* + HCl(g)", "note": "No path was found."}, {"member": "B(C₂H₅)₃(g) + H* → B(C₂H₅)₂* + C₂H₆(g)", "r²SCAN+rVV10": 1.44, "HSE06-D3(BJ)": 1.53, "rev-vdW-DF2": 1.38, "RPBE": 1.36}, {"member": "GaCl₃(g) + H* → GaCl₂* + HCl(g)", "note": "No path was found."}, {"member": "GeH₄(g) + H* → GeH₃* + H₂(g)", "note": "Its own record lists a doubt. Its barrier is out of a deeper well, in which a bond has already changed.", "r²SCAN+rVV10": 3.01, "HSE06-D3(BJ)": 3.18, "rev-vdW-DF2": 2.87, "RPBE": 2.82}, {"member": "SiH₂Cl₂(g) + H* → SiH₂Cl* + HCl(g)", "note": "Only a part of the step has a saddle."}, {"member": "Zn(C₂H₅)₂(g) + H* → ZnC₂H₅* + C₂H₆(g)", "r²SCAN+rVV10": 1.06, "HSE06-D3(BJ)": 1.12, "rev-vdW-DF2": 0.99, "RPBE": 1.1}], "agreement": {"margin": 0.03, "all methods but RPBE": {"on_each_member's_sign": {"agree": 3, "disagree": 0}, "on_each_pair's_order": {"agree": 3, "disagree": 0}}, "all methods": {"on_each_member's_sign": {"agree": 3, "disagree": 0}, "on_each_pair's_order": {"agree": 3, "disagree": 0}}, "HSE06-D3(BJ) against r²SCAN+rVV10": {"on_each_member's_sign": {"agree": 3, "disagree": 0}, "on_each_pair's_order": {"agree": 3, "disagree": 0}, "mean_difference": 0.107, "mean_absolute_difference_as_percent_of_the_mean_size": 5.8, "mean_absolute_difference_in_changes_between_members_as_percent_of_their_mean_size": 5.6}, "rev-vdW-DF2 against r²SCAN+rVV10": {"on_each_member's_sign": {"agree": 3, "disagree": 0}, "on_each_pair's_order": {"agree": 3, "disagree": 0}, "mean_difference": -0.09, "mean_absolute_difference_as_percent_of_the_mean_size": 4.9, "mean_absolute_difference_in_changes_between_members_as_percent_of_their_mean_size": 4.1}, "RPBE against r²SCAN+rVV10": {"on_each_member's_sign": {"agree": 3, "disagree": 0}, "on_each_pair's_order": {"agree": 3, "disagree": 0}, "mean_difference": -0.0767, "mean_absolute_difference_as_percent_of_the_mean_size": 5.6, "mean_absolute_difference_in_changes_between_members_as_percent_of_their_mean_size": 11.8}}}, {"quantity": "the largest rise on the whole way from the reactants to the products, any desorption included, in eV", "methods_and_checks": ["Plane-wave PAW DFT on slabs in VASP 6.6.1, with no zero-point terms. A learned potential proposed the structures, r²SCAN+rVV10 converged them, and any other method is a single point on those. This sort of step hasn't been checked against measurements. Where 17 of our saddles' energies from the gas were set against experiments, mostly for small molecules on silicon and metals, r²SCAN+rVV10 was off by 0.38 eV on average (70% of their mean size), and too low in 16. On the same structures the error was 0.30 eV (55%) in rev-vdW-DF2, 0.28 eV (51%) in RPBE. These checks, and any counts of repeated searches, are from calculations in our DFT code, another code. On our DFT code's structures for 81 cases, VASP's barriers and energies differed from that code's by a mean 0.016 eV in r²SCAN+rVV10 (1.4% of their mean size), by 0.009 eV or less in HSE06-D3(BJ) and RPBE (under 1%), and by 0.031 eV in rev-vdW-DF2 (3%). In the 38 quickest of 64 cases that were repeated whole, r²SCAN+rVV10's values differed by a median 0.013 eV (1%). But three of those searches ended with another path or site, and had values up to fourfold, or 1.5 eV, apart. RPBE has no dispersion term, so can put a state that dispersion binds, as it does a large adsorbed molecule, far too high. The methods' agreement is therefore also counted without it."], "members": [{"member": "AlCl₃(g) + H* → AlCl₂* + HCl(g)", "note": "No path was found."}, {"member": "B(C₂H₅)₃(g) + H* → B(C₂H₅)₂* + C₂H₆(g)", "r²SCAN+rVV10": 1.44, "HSE06-D3(BJ)": 1.53, "rev-vdW-DF2": 1.38, "RPBE": 2.26}, {"member": "GaCl₃(g) + H* → GaCl₂* + HCl(g)", "note": "No path was found."}, {"member": "GeH₄(g) + H* → GeH₃* + H₂(g)", "note": "Its own record lists a doubt. Its barrier is out of a deeper well, in which a bond has already changed.", "r²SCAN+rVV10": 3.01, "HSE06-D3(BJ)": 3.18, "rev-vdW-DF2": 2.87, "RPBE": 2.82}, {"member": "SiH₂Cl₂(g) + H* → SiH₂Cl* + HCl(g)", "r²SCAN+rVV10": 1.89, "HSE06-D3(BJ)": 2.0, "rev-vdW-DF2": 1.82, "RPBE": 1.29}, {"member": "Zn(C₂H₅)₂(g) + H* → ZnC₂H₅* + C₂H₆(g)", "r²SCAN+rVV10": 1.06, "HSE06-D3(BJ)": 1.12, "rev-vdW-DF2": 0.99, "RPBE": 1.16}], "agreement": {"margin": 0.03, "all methods but RPBE": {"on_each_member's_sign": {"agree": 4, "disagree": 0}, "on_each_pair's_order": {"agree": 6, "disagree": 0}}, "all methods": {"on_each_member's_sign": {"agree": 4, "disagree": 0}, "on_each_pair's_order": {"agree": 5, "disagree": 1}}, "HSE06-D3(BJ) against r²SCAN+rVV10": {"on_each_member's_sign": {"agree": 4, "disagree": 0}, "on_each_pair's_order": {"agree": 6, "disagree": 0}, "mean_difference": 0.108, "mean_absolute_difference_as_percent_of_the_mean_size": 5.8, "mean_absolute_difference_in_changes_between_members_as_percent_of_their_mean_size": 5.6}, "rev-vdW-DF2 against r²SCAN+rVV10": {"on_each_member's_sign": {"agree": 4, "disagree": 0}, "on_each_pair's_order": {"agree": 6, "disagree": 0}, "mean_difference": -0.085, "mean_absolute_difference_as_percent_of_the_mean_size": 4.6, "mean_absolute_difference_in_changes_between_members_as_percent_of_their_mean_size": 3.8}, "RPBE against r²SCAN+rVV10": {"on_each_member's_sign": {"agree": 4, "disagree": 0}, "on_each_pair's_order": {"agree": 5, "disagree": 1}, "mean_difference": 0.0325, "mean_absolute_difference_as_percent_of_the_mean_size": 23.1, "mean_absolute_difference_in_changes_between_members_as_percent_of_their_mean_size": 72.2}}}, {"quantity": "the saddle's energy from the gas, in eV", "methods_and_checks": ["Plane-wave PAW DFT on slabs in VASP 6.6.1, with no zero-point terms. A learned potential proposed the structures, r²SCAN+rVV10 converged them, and any other method is a single point on those. This sort of step hasn't been checked against measurements. Where 17 of our saddles' energies from the gas were set against experiments, mostly for small molecules on silicon and metals, r²SCAN+rVV10 was off by 0.38 eV on average (70% of their mean size), and too low in 16. On the same structures the error was 0.30 eV (55%) in rev-vdW-DF2, 0.28 eV (51%) in RPBE. These checks, and any counts of repeated searches, are from calculations in our DFT code, another code. On our DFT code's structures for 81 cases, VASP's barriers and energies differed from that code's by a mean 0.016 eV in r²SCAN+rVV10 (1.4% of their mean size), by 0.009 eV or less in HSE06-D3(BJ) and RPBE (under 1%), and by 0.031 eV in rev-vdW-DF2 (3%). In the 38 quickest of 64 cases that were repeated whole, r²SCAN+rVV10's values differed by a median 0.013 eV (1%). But three of those searches ended with another path or site, and had values up to fourfold, or 1.5 eV, apart. RPBE has no dispersion term, so can put a state that dispersion binds, as it does a large adsorbed molecule, far too high. The methods' agreement is therefore also counted without it."], "members": [{"member": "AlCl₃(g) + H* → AlCl₂* + HCl(g)", "note": "No path was found."}, {"member": "B(C₂H₅)₃(g) + H* → B(C₂H₅)₂* + C₂H₆(g)", "r²SCAN+rVV10": 0.64, "HSE06-D3(BJ)": 0.49, "rev-vdW-DF2": 0.62, "RPBE": 2.26}, {"member": "GaCl₃(g) + H* → GaCl₂* + HCl(g)", "note": "No path was found."}, {"member": "GeH₄(g) + H* → GeH₃* + H₂(g)", "note": "Its own record lists a doubt. Its barrier is out of a deeper well, in which a bond has already changed.", "r²SCAN+rVV10": 2.41, "HSE06-D3(BJ)": 2.45, "rev-vdW-DF2": 2.21, "RPBE": 2.83}, {"member": "SiH₂Cl₂(g) + H* → SiH₂Cl* + HCl(g)", "note": "Only a part of the step has a saddle."}, {"member": "Zn(C₂H₅)₂(g) + H* → ZnC₂H₅* + C₂H₆(g)", "r²SCAN+rVV10": -0.17, "HSE06-D3(BJ)": -0.28, "rev-vdW-DF2": -0.01, "RPBE": 1.16}], "agreement": {"margin": 0.03, "all methods but RPBE": {"on_each_member's_sign": {"agree": 2, "disagree": 0, "too_close_to_tell": 1}, "on_each_pair's_order": {"agree": 3, "disagree": 0}}, "all methods": {"on_each_member's_sign": {"agree": 2, "disagree": 1}, "on_each_pair's_order": {"agree": 3, "disagree": 0}}, "HSE06-D3(BJ) against r²SCAN+rVV10": {"on_each_member's_sign": {"agree": 3, "disagree": 0}, "on_each_pair's_order": {"agree": 3, "disagree": 0}, "mean_difference": -0.0733, "mean_absolute_difference_as_percent_of_the_mean_size": 9.3, "mean_absolute_difference_in_changes_between_members_as_percent_of_their_mean_size": 7.4}, "rev-vdW-DF2 against r²SCAN+rVV10": {"on_each_member's_sign": {"agree": 2, "disagree": 0, "too_close_to_tell": 1}, "on_each_pair's_order": {"agree": 3, "disagree": 0}, "mean_difference": -0.02, "mean_absolute_difference_as_percent_of_the_mean_size": 11.8, "mean_absolute_difference_in_changes_between_members_as_percent_of_their_mean_size": 14.0}, "RPBE against r²SCAN+rVV10": {"on_each_member's_sign": {"agree": 2, "disagree": 1}, "on_each_pair's_order": {"agree": 3, "disagree": 0}, "mean_difference": 1.12, "mean_absolute_difference_as_percent_of_the_mean_size": 104.7, "mean_absolute_difference_in_changes_between_members_as_percent_of_their_mean_size": 46.5}}}, {"quantity": "the reaction energy, in eV", "methods_and_checks": ["Plane-wave PAW DFT on slabs in VASP 6.6.1, with no zero-point terms. A learned potential proposed the structures, r²SCAN+rVV10 converged them, and any other method is a single point on those. This sort of step hasn't been checked against measurements. Where 17 of our saddles' energies from the gas were set against experiments, mostly for small molecules on silicon and metals, r²SCAN+rVV10 was off by 0.38 eV on average (70% of their mean size), and too low in 16. On the same structures the error was 0.30 eV (55%) in rev-vdW-DF2, 0.28 eV (51%) in RPBE. These checks, and any counts of repeated searches, are from calculations in our DFT code, another code. On our DFT code's structures for 81 cases, VASP's barriers and energies differed from that code's by a mean 0.016 eV in r²SCAN+rVV10 (1.4% of their mean size), by 0.009 eV or less in HSE06-D3(BJ) and RPBE (under 1%), and by 0.031 eV in rev-vdW-DF2 (3%). In the 38 quickest of 64 cases that were repeated whole, r²SCAN+rVV10's values differed by a median 0.013 eV (1%). But three of those searches ended with another path or site, and had values up to fourfold, or 1.5 eV, apart. RPBE has no dispersion term, so can put a state that dispersion binds, as it does a large adsorbed molecule, far too high. The methods' agreement is therefore also counted without it."], "members": [{"member": "AlCl₃(g) + H* → AlCl₂* + HCl(g)", "r²SCAN+rVV10": -0.52, "HSE06-D3(BJ)": -0.81, "rev-vdW-DF2": -0.53, "RPBE": 0.08}, {"member": "B(C₂H₅)₃(g) + H* → B(C₂H₅)₂* + C₂H₆(g)", "r²SCAN+rVV10": -0.87, "HSE06-D3(BJ)": -1.0, "rev-vdW-DF2": -0.85, "RPBE": -0.1}, {"member": "GaCl₃(g) + H* → GaCl₂* + HCl(g)", "r²SCAN+rVV10": -0.29, "HSE06-D3(BJ)": -0.52, "rev-vdW-DF2": -0.26, "RPBE": 0.39}, {"member": "GeH₄(g) + H* → GeH₃* + H₂(g)", "note": "Its own record lists a doubt. Its barrier is out of a deeper well, in which a bond has already changed.", "r²SCAN+rVV10": 0.01, "HSE06-D3(BJ)": -0.07, "rev-vdW-DF2": 0.0, "RPBE": 0.49}, {"member": "SiH₂Cl₂(g) + H* → SiH₂Cl* + HCl(g)", "r²SCAN+rVV10": 0.11, "HSE06-D3(BJ)": -0.09, "rev-vdW-DF2": 0.1, "RPBE": 0.65}, {"member": "Zn(C₂H₅)₂(g) + H* → ZnC₂H₅* + C₂H₆(g)", "r²SCAN+rVV10": -1.02, "HSE06-D3(BJ)": -1.11, "rev-vdW-DF2": -0.86, "RPBE": -0.39}], "agreement": {"margin": 0.03, "all methods but RPBE": {"on_each_member's_sign": {"agree": 4, "disagree": 1, "too_close_to_tell": 1}, "on_each_pair's_order": {"agree": 13, "disagree": 0, "too_close_to_tell": 2}}, "all methods": {"on_each_member's_sign": {"agree": 2, "disagree": 4}, "on_each_pair's_order": {"agree": 13, "disagree": 0, "too_close_to_tell": 2}}, "HSE06-D3(BJ) against r²SCAN+rVV10": {"on_each_member's_sign": {"agree": 4, "disagree": 1, "too_close_to_tell": 1}, "on_each_pair's_order": {"agree": 14, "disagree": 0, "too_close_to_tell": 1}, "mean_difference": -0.17, "mean_absolute_difference_as_percent_of_the_mean_size": 36.2, "mean_absolute_difference_in_changes_between_members_as_percent_of_their_mean_size": 18.1}, "rev-vdW-DF2 against r²SCAN+rVV10": {"on_each_member's_sign": {"agree": 5, "disagree": 0, "too_close_to_tell": 1}, "on_each_pair's_order": {"agree": 14, "disagree": 0, "too_close_to_tell": 1}, "mean_difference": 0.03, "mean_absolute_difference_as_percent_of_the_mean_size": 8.5, "mean_absolute_difference_in_changes_between_members_as_percent_of_their_mean_size": 11.7}, "RPBE against r²SCAN+rVV10": {"on_each_member's_sign": {"agree": 3, "disagree": 2, "too_close_to_tell": 1}, "on_each_pair's_order": {"agree": 15, "disagree": 0}, "mean_difference": 0.617, "mean_absolute_difference_as_percent_of_the_mean_size": 131.2, "mean_absolute_difference_in_changes_between_members_as_percent_of_their_mean_size": 22.3}}}, {"quantity": "the adsorption energy, in eV", "methods_and_checks": ["Plane-wave PAW DFT on slabs in VASP 6.6.1, with no zero-point terms. A learned potential proposed the structures, r²SCAN+rVV10 converged them, and any other method is a single point on those. This sort of step hasn't been checked against measurements. Where 17 of our saddles' energies from the gas were set against experiments, mostly for small molecules on silicon and metals, r²SCAN+rVV10 was off by 0.38 eV on average (70% of their mean size), and too low in 16. On the same structures the error was 0.30 eV (55%) in rev-vdW-DF2, 0.28 eV (51%) in RPBE. These checks, and any counts of repeated searches, are from calculations in our DFT code, another code. On our DFT code's structures for 81 cases, VASP's barriers and energies differed from that code's by a mean 0.016 eV in r²SCAN+rVV10 (1.4% of their mean size), by 0.009 eV or less in HSE06-D3(BJ) and RPBE (under 1%), and by 0.031 eV in rev-vdW-DF2 (3%). In the 38 quickest of 64 cases that were repeated whole, r²SCAN+rVV10's values differed by a median 0.013 eV (1%). But three of those searches ended with another path or site, and had values up to fourfold, or 1.5 eV, apart. RPBE has no dispersion term, so can put a state that dispersion binds, as it does a large adsorbed molecule, far too high. The methods' agreement is therefore also counted without it."], "members": [{"member": "B(C₂H₅)₃(g) + H* → B(C₂H₅)₂* + C₂H₆(g)", "r²SCAN+rVV10": -0.8, "HSE06-D3(BJ)": -1.04, "rev-vdW-DF2": -0.76, "RPBE": 0.9}, {"member": "GeH₄(g) + H* → GeH₃* + H₂(g)", "note": "Its own record lists a doubt. Its barrier is out of a deeper well, in which a bond has already changed.", "r²SCAN+rVV10": -0.31, "HSE06-D3(BJ)": -0.44, "rev-vdW-DF2": -0.28, "RPBE": 0.11}, {"member": "SiH₂Cl₂(g) + H* → SiH₂Cl* + HCl(g)", "r²SCAN+rVV10": -1.56, "HSE06-D3(BJ)": -1.88, "rev-vdW-DF2": -1.51, "RPBE": -0.43}, {"member": "Zn(C₂H₅)₂(g) + H* → ZnC₂H₅* + C₂H₆(g)", "r²SCAN+rVV10": -1.23, "HSE06-D3(BJ)": -1.4, "rev-vdW-DF2": -1.0, "RPBE": 0.06}], "agreement": {"margin": 0.03, "all methods but RPBE": {"on_each_member's_sign": {"agree": 4, "disagree": 0}, "on_each_pair's_order": {"agree": 6, "disagree": 0}}, "all methods": {"on_each_member's_sign": {"agree": 1, "disagree": 3}, "on_each_pair's_order": {"agree": 5, "disagree": 1}}, "HSE06-D3(BJ) against r²SCAN+rVV10": {"on_each_member's_sign": {"agree": 4, "disagree": 0}, "on_each_pair's_order": {"agree": 6, "disagree": 0}, "mean_difference": -0.215, "mean_absolute_difference_as_percent_of_the_mean_size": 22.1, "mean_absolute_difference_in_changes_between_members_as_percent_of_their_mean_size": 15.3}, "rev-vdW-DF2 against r²SCAN+rVV10": {"on_each_member's_sign": {"agree": 4, "disagree": 0}, "on_each_pair's_order": {"agree": 6, "disagree": 0}, "mean_difference": 0.0875, "mean_absolute_difference_as_percent_of_the_mean_size": 9.0, "mean_absolute_difference_in_changes_between_members_as_percent_of_their_mean_size": 14.6}, "RPBE against r²SCAN+rVV10": {"on_each_member's_sign": {"agree": 1, "disagree": 3}, "on_each_pair's_order": {"agree": 5, "disagree": 1}, "mean_difference": 1.14, "mean_absolute_difference_as_percent_of_the_mean_size": 116.4, "mean_absolute_difference_in_changes_between_members_as_percent_of_their_mean_size": 95.7}}}]}